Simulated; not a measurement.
{"fragment": "Zr(C2H5)Cp2Cl", "formula": "ZrC12H15Cl", "abbreviations": {"Cp": "cyclopentadienyl, C5H5"}, "face": "D0₂₃-ZrAl₃(110)", "about": "Part of a network of reactions for the thermal atomic layer deposition of ZrAl3 on itself. The slab was cut from the crystal at rev-vdW-DF2's lattice (a = 4.007, c = 17.296 Å), and is 8.6 Å thick, with its lowest 57% of atoms held and Al outermost. In rev-vdW-DF2 it had the lowest surface energy of 26 endings of 5 low-index faces that aren't polar, each in its smallest cell, at chemical potentials midway between those of the film's equilibria with its two neighbouring solids. In rev-vdW-DF2's tests of this slab with Cl, CO and an adatom, a finer k-mesh than the energies' moved an energy of adsorption by up to 0.03 eV (1.9%), a wider cell (where the site was the same) by 0.01 eV (0.7%), and more held layers by 0.05 eV (3.6%), where the percentages are of those energies' mean size. The film is taken to be this form of the crystal, though it may grow in another, or be amorphous.", "method": "Plane-wave PAW DFT. rev-vdW-DF2 made the structures and vibrations, from starts that learned potentials proposed, and r²SCAN+rVV10, optB88-vdW and RPBE are single points on those structures. optB88-vdW is close kin to rev-vdW-DF2, so their agreement shows little, and RPBE has no dispersion, so it binds large fragments too weakly. A star marks what is adsorbed. Each fragment is alone in its cell on a clean face, where a film that grows is crowded and rough. Energies are electronic, with no zero-point energy unless they say so. The slab is Al110Zr30, with its lowest 80 atoms held, in a cell of 2.45 nm² by 30 Å, with a dipole correction. Its k-mesh is 2×2 shifted for structures and 2×2 shifted for energies, which are extrapolated from a Gaussian smearing of 0.2 eV. Each energy had a search for lower electronic states. rev-vdW-DF2's also tested for a magnet, and the other methods have spin only where it found one. Free molecules and solids were relaxed in rev-vdW-DF2 too, in cells and meshes of their own, and each method has one cutoff for them and the slab. Atoms count as bonded within 1.22 times the sum of their covalent radii plus 0.1 Å, and hollows of different stacking aren't told apart. Wavenumbers are with the slab held still, so by the reduced mass the stretch of a bond to one of its atoms is too low, by up to about half where that atom is much the lighter.", "search": "The learned potential PET-MAD relaxed 112 starts, which were made by docking it at random sites. It then tried 96 changes to the lowest. Another learned potential relaxed 144 more starts. DFT relaxed 4 of the proposed structures.", "known_errors": ["Against 9 binding energies of H, O and small molecules on Ru, Rh and Ir, derived from measurements, the mean absolute error was 0.33 eV (29% of the mean size) in rev-vdW-DF2, 0.49 (43%) in r²SCAN+rVV10, 0.33 (29%) in optB88-vdW and 0.29 (25%) in RPBE. In rev-vdW-DF2, all of them were too strong. RPBE's error is mostly that of NH₃ and two alkanes, which it binds too weakly or not at all. In rev-vdW-DF2, 7 differences between them of over 0.2 eV (0.61 on average) were 25% off, and 100% had the right sign. So rev-vdW-DF2 missed our pass mark (0.2 eV and 25%, with differences under 50% off and 85% right in sign). Trends between faces are barely tested. No measured case had a halogen, a precursor or a large ligand, or was on Mo or a compound.", "In all 26 whole reactions that were checked against tabulated enthalpies (of metal halides, carbonyls and RuO₄), all four methods put the way from the gaseous precursor to the film too far uphill, by a mean 1.6 to 1.9 eV a molecule (47% to 57% of the mean size). Their spread doesn't show this error, and how it's shared among the steps is unknown.", "A random 75 early fragments were searched again, about three times as hard and from another seed. In rev-vdW-DF2 that found a state over 0.1 eV lower (3% of a mean formation energy) in 6 of them, by at most 0.8 eV. The larger ones among them had had about 50 to 65 starts on PET-MAD, where later ones have 112."], "first_starts_that_became_something_else_on_PET-MAD": {"Zr(C2H5)Cp2* + Cl*": 6, "ZrCp2Cl* + C2H5*": 4}, "formation_energy_eV": {"reaction": "Zr(solid) + 12 CH4(g) + HCl(g) → Zr(C2H5)Cp2Cl* + 17 H2(g)", "rev-vdW-DF2": 8.5, "r²SCAN+rVV10": 9.7, "optB88-vdW": 8.16, "RPBE": 11.4, "range": "3.24 eV, 34% of their mean size (1.54 eV without RPBE)", "signs": "agree"}, "in_rev-vdW-DF2": {"bonded": "Cl to 1 Al", "bonds_to_the_slab_Å": {"Cl29–Al(s)": [2.5]}, "own_bonds_Å": {"Zr1–C2": 2.3, "C2–C5": 1.53, "Zr1–C9": 2.51, "Zr1–C11": 2.53, "C9–C11": 1.42, "Zr1–C13": 2.54, "C11–C13": 1.42, "Zr1–C15": 2.54, "C13–C15": 1.42, "Zr1–C17": 2.5, "C9–C17": 1.42, "C15–C17": 1.42, "Zr1–C19": 2.53, "Zr1–C21": 2.53, "C19–C21": 1.42, "Zr1–C23": 2.52, "C21–C23": 1.42, "Zr1–C25": 2.5, "C23–C25": 1.42, "Zr1–C27": 2.5, "C19–C27": 1.42, "C25–C27": 1.42, "Zr1–Cl29": 2.53}, "bader_charge_e": -0.16, "bader_charges_e": {"Zr1": 1.99, "C2": -0.37, "C5": 0.03, "C9": -0.15, "C11": -0.13, "C13": -0.13, "C15": -0.15, "C17": -0.17, "C19": -0.15, "C21": -0.14, "C23": -0.12, "C25": -0.16, "C27": -0.16, "Cl29": -0.77}, "work_function_eV": {"clean": 4.21, "with_it": 3.66}, "largest_move_of_a_slab_atom_Å": 0.09, "wavenumbers_cm-1": "26 27 34 40 50 53 57 81 116 122 134 144 151 173 189 246 249 257 271 286 300 324 344 428 501 595 601 603 606 795 799 801 808 812 815 829 831 832 836 876 886 895 905 907 927 979 1006 1008 1009 1011 1050 1055 1056 1059 1124 1125 1130 1214 1248 1249 1357 1359 1360 1363 1364 1387 1426 1426 1428 1429 1445 1454 2904 2916 2944 2964 2997 3090 3095 3103 3114 3135 3139 3143 3146 3156 3161", "poses_and_their_eV_above_it_on_the_structures_mesh": [["Cl to 1 Al", 0.0], ["C to 1 Al; Cl to 1 Al", 0.09], ["C to 1 Al; Cl to 1 Al", 0.17]], "structure_Å": "Zr1 0.00 0.00 4.17; C2 1.15 -0.72 6.03; H3 0.60 -0.52 6.97; H4 1.12 -1.81 5.90; C5 2.61 -0.27 6.16; H6 2.70 0.79 6.44; H7 3.14 -0.85 6.92; H8 3.16 -0.40 5.21; C9 -2.40 -0.52 4.68; H10 -3.02 0.23 5.17; C11 -1.65 -1.53 5.33; H12 -1.56 -1.67 6.41; C13 -1.02 -2.32 4.33; H14 -0.36 -3.17 4.51; C15 -1.39 -1.81 3.07; H16 -1.06 -2.18 2.10; C17 -2.24 -0.69 3.28; H18 -2.69 -0.08 2.49; C19 0.54 2.24 3.14; H20 0.89 2.25 2.11; C21 1.36 2.13 4.30; H22 2.44 2.05 4.30; C23 0.51 2.13 5.43; H24 0.82 2.07 6.47; C25 -0.83 2.21 4.98; H26 -1.72 2.25 5.61; C27 -0.81 2.29 3.56; H28 -1.67 2.37 2.89; Cl29 1.75 -0.87 2.56; Al(s) 1.45 -0.75 0.08"}, "run_times": ["a search for a fragment's poses with the learned potential PET-MAD (169 atoms): 1,705 s on 16 vCPUs (Intel Xeon).", "relaxations with a learned potential, and not DFT (169 atoms): 42 s on one shared H100.", "rev-vdW-DF2 relaxation of a slab, 5 runs (140 to 169 atoms): 65 to 4,658 s each on 16 vCPUs (AMD EPYC, Intel Xeon).", "rev-vdW-DF2 single point on a slab, with a search for lower electronic states, 4 runs (140 to 169 atoms): 97 to 773 s each on 16 vCPUs (AMD EPYC, Intel Xeon).", "r²SCAN+rVV10 single point on a slab, with a search for lower electronic states, 2 runs (140 to 169 atoms): 175 to 359 s each on 16 vCPUs (AMD EPYC, Intel Xeon).", "optB88-vdW single point on a slab, with a search for lower electronic states, 2 runs (140 to 169 atoms): 56 to 208 s each on 16 vCPUs (AMD EPYC, Intel Xeon).", "RPBE single point on a slab, with a search for lower electronic states, 2 runs (140 to 169 atoms): 41 to 70 s each on 16 vCPUs (AMD EPYC).", "rev-vdW-DF2 force constants of an adsorbate by finite differences in the DFT code, 5 runs (169 atoms): 1,080 to 4,578 s each on 16 vCPUs (AMD EPYC, Intel Xeon)."]}